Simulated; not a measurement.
{"formula": "PbSeO4", "space_group": "P2_1/c", "property": "infrared spectrum", "method": {"name": "r²SCAN, from the harmonic vibrations at Γ and the Born charges", "program": "dft", "known_error": "In our tests of r²SCAN on 200 measured infrared and Raman lines of 41 crystals, half of the frequencies were within 1.6% and nine in ten within 7%, soft ones worst, but no intensity was compared with a measurement."}, "notes": ["By symmetry, the optical modes are 18Ag + 18Bg, seen in Raman spectra alone; and 17Au + 16Bu, seen in infrared spectra alone.", "Only a few kinds of bond are examined in naming a mode's motion, so it may also stretch others.", "The lines are at their harmonic, transverse frequencies. Stability away from Γ wasn't calculated. Intensities are areas, averaged over directions and for a mole of the formula as it's written. A relative one has the largest as 100, and is null where symmetry forbids the line. Brackets give the direction of the field that is absorbed. Only the main shares of the kinetic energy are given.", "The values leave out spin–orbit coupling.", "The remaining notes are on the crystal's structure and ground state.", "The gap in r²SCAN is typically 20 to 30% too narrow, by our tests.", "With spin–orbit coupling a gap in r²SCAN is usually too narrow, so it needn't be nearer the real one than the gap without."], "caution": "Some of these results are doubtful; see the notes after them.", "structure": {"cell": {"a": 6.972, "b": 7.429, "c": 8.79, "beta": 127.31}, "sites": [["Pb", "4e", 0.1887, 0.1474, 0.285], ["Se", "4e", 0.3147, 0.6639, 0.1957], ["O", "4e", 0.136, 0.6582, 0.6193], ["O", "4e", 0.1883, 0.5039, 0.2359], ["O", "4e", 0.3462, 0.609, 0.0285], ["O", "4e", 0.4063, 0.207, 0.1178]], "relaxed_in": "r²SCAN", "starting_structure": "a measured one from the Crystallography Open Database"}, "values": {"infrared_active_lines": 33, "strongest_line_cm-1": 799, "its_intensity_km_per_mol": 557, "total_intensity_km_per_mol": 3465, "highest_polar_longitudinal_frequency_cm-1": 921, "lines": [{"frequency_cm-1": 46, "symmetry": "Ag", "relative_intensity": null, "raman_active": true, "kinetic_energy": "Pb 94%"}, {"frequency_cm-1": 49, "symmetry": "Ag", "relative_intensity": null, "raman_active": true, "kinetic_energy": "Pb 90%"}, {"frequency_cm-1": 49, "symmetry": "Bg", "relative_intensity": null, "raman_active": true, "kinetic_energy": "Pb 87%"}, {"frequency_cm-1": 51, "symmetry": "Au (∥ b)", "relative_intensity": 0, "raman_active": false, "kinetic_energy": "Pb 95%"}, {"frequency_cm-1": 58, "symmetry": "Bu (⊥ b)", "relative_intensity": 6, "raman_active": false, "kinetic_energy": "Pb 73%"}, {"frequency_cm-1": 59, "symmetry": "Bg", "relative_intensity": null, "raman_active": true, "kinetic_energy": "Pb 81%, O 16%"}, {"frequency_cm-1": 60, "symmetry": "Au (∥ b)", "relative_intensity": 0, "raman_active": false, "kinetic_energy": "Pb 89%"}, {"frequency_cm-1": 62, "symmetry": "Ag", "relative_intensity": null, "raman_active": true, "kinetic_energy": "Pb 82%"}, {"frequency_cm-1": 66, "symmetry": "Bg", "relative_intensity": null, "raman_active": true, "kinetic_energy": "Pb 86%"}, {"frequency_cm-1": 74, "symmetry": "Bu (⊥ b)", "relative_intensity": 24, "raman_active": false, "kinetic_energy": "Pb 56%, O 23%, Se 22%"}, {"frequency_cm-1": 77, "symmetry": "Ag", "relative_intensity": null, "raman_active": true, "kinetic_energy": "O 43%, Se 43%", "motion": "shifts SeO₄ groups"}, {"frequency_cm-1": 79, "symmetry": "Au (∥ b)", "relative_intensity": 27, "raman_active": false, "kinetic_energy": "Pb 42%, O 30%, Se 28%"}, {"frequency_cm-1": 85, "symmetry": "Bg", "relative_intensity": null, "raman_active": true, "kinetic_energy": "O 60%, Pb 21%, Se 19%"}, {"frequency_cm-1": 88, "symmetry": "Au (∥ b)", "relative_intensity": 0, "raman_active": false, "kinetic_energy": "O 55%, Se 43%", "motion": "shifts SeO₄ groups"}, {"frequency_cm-1": 93, "symmetry": "Bu (⊥ b)", "relative_intensity": 26, "raman_active": false, "kinetic_energy": "O 43%, Pb 35%, Se 21%"}, {"frequency_cm-1": 97, "symmetry": "Ag", "relative_intensity": null, "raman_active": true, "kinetic_energy": "Se 43%, O 43%", "motion": "shifts SeO₄ groups"}, {"frequency_cm-1": 100, "symmetry": "Ag", "relative_intensity": null, "raman_active": true, "kinetic_energy": "O 62%, Se 36%", "motion": "shifts SeO₄ groups"}, {"frequency_cm-1": 102, "symmetry": "Bu (⊥ b)", "relative_intensity": 16, "raman_active": false, "kinetic_energy": "O 69%, Se 20%"}, {"frequency_cm-1": 107, "symmetry": "Au (∥ b)", "relative_intensity": 0, "raman_active": false, "kinetic_energy": "O 51%, Se 44%", "motion": "shifts SeO₄ groups"}, {"frequency_cm-1": 109, "symmetry": "Bg", "relative_intensity": null, "raman_active": true, "kinetic_energy": "O 48%, Se 47%", "motion": "shifts SeO₄ groups"}, {"frequency_cm-1": 112, "symmetry": "Bg", "relative_intensity": null, "raman_active": true, "kinetic_energy": "O 73%, Se 26%"}, {"frequency_cm-1": 113, "symmetry": "Bu (⊥ b)", "relative_intensity": 0, "raman_active": false, "kinetic_energy": "O 62%, Se 37%", "motion": "shifts SeO₄ groups"}, {"frequency_cm-1": 125, "symmetry": "Bg", "relative_intensity": null, "raman_active": true, "kinetic_energy": "O 52%, Se 35%", "motion": "shifts SeO₄ groups"}, {"frequency_cm-1": 132, "symmetry": "Ag", "relative_intensity": null, "raman_active": true, "kinetic_energy": "O 85%", "motion": "turns SeO₄ groups"}, {"frequency_cm-1": 136, "symmetry": "Bg", "relative_intensity": null, "raman_active": true, "kinetic_energy": "O 73%, Se 26%", "motion": "turns SeO₄ groups"}, {"frequency_cm-1": 138, "symmetry": "Au (∥ b)", "relative_intensity": 0, "raman_active": false, "kinetic_energy": "O 96%", "motion": "turns SeO₄ groups"}, {"frequency_cm-1": 149, "symmetry": "Bu (⊥ b)", "relative_intensity": 2, "raman_active": false, "kinetic_energy": "O 94%", "motion": "turns SeO₄ groups"}, {"frequency_cm-1": 157, "symmetry": "Au (∥ b)", "relative_intensity": 1, "raman_active": false, "kinetic_energy": "O 87%", "motion": "turns SeO₄ groups"}, {"frequency_cm-1": 158, "symmetry": "Ag", "relative_intensity": null, "raman_active": true, "kinetic_energy": "O 90%", "motion": "turns SeO₄ groups"}, {"frequency_cm-1": 173, "symmetry": "Au (∥ b)", "relative_intensity": 0, "raman_active": false, "kinetic_energy": "O 95%", "motion": "turns SeO₄ groups"}, {"frequency_cm-1": 183, "symmetry": "Bu (⊥ b)", "relative_intensity": 2, "raman_active": false, "kinetic_energy": "O 98%", "motion": "turns SeO₄ groups"}, {"frequency_cm-1": 184, "symmetry": "Bg", "relative_intensity": null, "raman_active": true, "kinetic_energy": "O 90%", "motion": "turns SeO₄ groups"}, {"frequency_cm-1": 193, "symmetry": "Ag", "relative_intensity": null, "raman_active": true, "kinetic_energy": "O 98%", "motion": "turns SeO₄ groups"}, {"frequency_cm-1": 298, "symmetry": "Bu (⊥ b)", "relative_intensity": 0, "raman_active": false, "kinetic_energy": "O 98%", "motion": "bends SeO₄ groups"}, {"frequency_cm-1": 298, "symmetry": "Au (∥ b)", "relative_intensity": 0, "raman_active": false, "kinetic_energy": "O 95%", "motion": "bends SeO₄ groups"}, {"frequency_cm-1": 306, "symmetry": "Bg", "relative_intensity": null, "raman_active": true, "kinetic_energy": "O 99%", "motion": "bends SeO₄ groups"}, {"frequency_cm-1": 318, "symmetry": "Ag", "relative_intensity": null, "raman_active": true, "kinetic_energy": "O 98%", "motion": "bends SeO₄ groups"}, {"frequency_cm-1": 348, "symmetry": "Ag", "relative_intensity": null, "raman_active": true, "kinetic_energy": "O 92%", "motion": "bends SeO₄ groups"}, {"frequency_cm-1": 353, "symmetry": "Au (∥ b)", "relative_intensity": 15, "raman_active": false, "kinetic_energy": "O 83%, Se 16%", "motion": "bends SeO₄ groups"}, {"frequency_cm-1": 366, "symmetry": "Bu (⊥ b)", "relative_intensity": 5, "raman_active": false, "kinetic_energy": "O 91%", "motion": "bends SeO₄ groups"}, {"frequency_cm-1": 373, "symmetry": "Bg", "relative_intensity": null, "raman_active": true, "kinetic_energy": "O 92%", "motion": "bends SeO₄ groups"}, {"frequency_cm-1": 377, "symmetry": "Ag", "relative_intensity": null, "raman_active": true, "kinetic_energy": "O 83%, Se 17%", "motion": "bends SeO₄ groups"}, {"frequency_cm-1": 379, "symmetry": "Au (∥ b)", "relative_intensity": 13, "raman_active": false, "kinetic_energy": "O 86%", "motion": "bends SeO₄ groups"}, {"frequency_cm-1": 385, "symmetry": "Bu (⊥ b)", "relative_intensity": 39, "raman_active": false, "kinetic_energy": "O 76%, Se 24%", "motion": "bends SeO₄ groups"}, {"frequency_cm-1": 394, "symmetry": "Ag", "relative_intensity": null, "raman_active": true, "kinetic_energy": "O 78%, Se 22%", "motion": "bends SeO₄ groups"}, {"frequency_cm-1": 403, "symmetry": "Au (∥ b)", "relative_intensity": 1, "raman_active": false, "kinetic_energy": "O 84%, Se 16%", "motion": "bends SeO₄ groups"}, {"frequency_cm-1": 404, "symmetry": "Bg", "relative_intensity": null, "raman_active": true, "kinetic_energy": "O 82%, Se 18%", "motion": "bends SeO₄ groups"}, {"frequency_cm-1": 407, "symmetry": "Bu (⊥ b)", "relative_intensity": 19, "raman_active": false, "kinetic_energy": "O 79%, Se 21%", "motion": "bends SeO₄ groups"}, {"frequency_cm-1": 414, "symmetry": "Bg", "relative_intensity": null, "raman_active": true, "kinetic_energy": "O 80%, Se 19%", "motion": "bends SeO₄ groups"}, {"frequency_cm-1": 417, "symmetry": "Bu (⊥ b)", "relative_intensity": 40, "raman_active": false, "kinetic_energy": "O 79%, Se 20%", "motion": "bends SeO₄ groups"}, {"frequency_cm-1": 422, "symmetry": "Ag", "relative_intensity": null, "raman_active": true, "kinetic_energy": "O 74%, Se 25%", "motion": "bends SeO₄ groups"}, {"frequency_cm-1": 429, "symmetry": "Au (∥ b)", "relative_intensity": 0, "raman_active": false, "kinetic_energy": "O 76%, Se 24%", "motion": "bends SeO₄ groups"}, {"frequency_cm-1": 430, "symmetry": "Bg", "relative_intensity": null, "raman_active": true, "kinetic_energy": "O 80%, Se 19%", "motion": "bends SeO₄ groups"}, {"frequency_cm-1": 799, "symmetry": "Bu (⊥ b)", "relative_intensity": 100, "raman_active": false, "kinetic_energy": "O 82%, Se 18%", "motion": "stretches Se–O antisymmetrically"}, {"frequency_cm-1": 804, "symmetry": "Au (∥ b)", "relative_intensity": 75, "raman_active": false, "kinetic_energy": "O 79%, Se 21%", "motion": "stretches Se–O antisymmetrically"}, {"frequency_cm-1": 804, "symmetry": "Ag", "relative_intensity": null, "raman_active": true, "kinetic_energy": "O 83%, Se 17%", "motion": "stretches Se–O antisymmetrically"}, {"frequency_cm-1": 818, "symmetry": "Bu (⊥ b)", "relative_intensity": 17, "raman_active": false, "kinetic_energy": "O 85%, Se 15%", "motion": "stretches Se–O"}, {"frequency_cm-1": 822, "symmetry": "Au (∥ b)", "relative_intensity": 34, "raman_active": false, "kinetic_energy": "O 89%", "motion": "stretches Se–O"}, {"frequency_cm-1": 824, "symmetry": "Bg", "relative_intensity": null, "raman_active": true, "kinetic_energy": "O 90%", "motion": "stretches Se–O"}, {"frequency_cm-1": 824, "symmetry": "Ag", "relative_intensity": null, "raman_active": true, "kinetic_energy": "O 81%, Se 19%", "motion": "stretches Se–O antisymmetrically"}, {"frequency_cm-1": 840, "symmetry": "Bg", "relative_intensity": null, "raman_active": true, "kinetic_energy": "O 78%, Se 22%", "motion": "stretches Se–O antisymmetrically"}, {"frequency_cm-1": 842, "symmetry": "Au (∥ b)", "relative_intensity": 14, "raman_active": false, "kinetic_energy": "O 89%", "motion": "stretches Se–O"}, {"frequency_cm-1": 842, "symmetry": "Bu (⊥ b)", "relative_intensity": 27, "raman_active": false, "kinetic_energy": "O 92%", "motion": "stretches Se–O"}, {"frequency_cm-1": 843, "symmetry": "Ag", "relative_intensity": null, "raman_active": true, "kinetic_energy": "O 96%", "motion": "stretches Se–O"}, {"frequency_cm-1": 844, "symmetry": "Bg", "relative_intensity": null, "raman_active": true, "kinetic_energy": "O 88%", "motion": "stretches Se–O"}, {"frequency_cm-1": 854, "symmetry": "Ag", "relative_intensity": null, "raman_active": true, "kinetic_energy": "O 78%, Se 22%", "motion": "stretches Se–O antisymmetrically"}, {"frequency_cm-1": 859, "symmetry": "Bg", "relative_intensity": null, "raman_active": true, "kinetic_energy": "O 78%, Se 22%", "motion": "stretches Se–O antisymmetrically"}, {"frequency_cm-1": 865, "symmetry": "Bu (⊥ b)", "relative_intensity": 100, "raman_active": false, "kinetic_energy": "O 78%, Se 22%", "motion": "stretches Se–O antisymmetrically"}, {"frequency_cm-1": 870, "symmetry": "Au (∥ b)", "relative_intensity": 16, "raman_active": false, "kinetic_energy": "O 79%, Se 21%", "motion": "stretches Se–O antisymmetrically"}]}, "ground_state": {"method": "r²SCAN", "program": "dft", "energy_above_hull_meV_per_atom": 0, "magnetic_order": "none"}, "notes_on_the_results": {"notes": ["The second strongest line, at 865 cm⁻¹, is 100% as strong as the strongest, so a small error could make them change places.", "The Born charges, as means over directions and each element's atoms, are 3.58 for Pb, 3.67 for Se and −1.81 for O. A line's dipole needn't follow from the mean Born charges, since their principal values run from −2.91 to −0.83 for O."]}, "run_times": {"this_property": ["r²SCAN DFPT Γ-point phonons, permittivity and Born charges with their ground state (24 atoms, 30 k-points, further k-points of its own for the field's response): 4.2 min on 4 vCPUs (Intel Xeon 6975P-C)."]}}